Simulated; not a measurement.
{"title": "C₂H₅* + H* → C₂H₆(g), at two bonded surface atoms (In–C₂H₅ and As–H) on InAs(110)", "sort": "recombinative desorption", "process": "epitaxy on InAs from the vapour, or its doping, pretreatment or contamination", "equation": "C₂H₅* + H* → C₂H₆(g)", "surface": "InAs(110): unreconstructed, and the face of cleavage rather than the usual one of growth. It is clean but for the reacting site. The site is two bonded surface atoms (In and As), of which the first bears C₂H₅ and the second H. In the equation, * marks a group on the surface.", "series": [{"series": "recombinative desorption, as the reaction changes (crystal: InAs; face: (110); cover of the other sites: none; site: two bonded surface atoms)", "what_changes": "the reaction", "here": "C₂H₅* + H* → C₂H₆(g), at two bonded surface atoms (In–C₂H₅ and As–H)"}, {"series": "recombinative desorption, as the crystal changes (reaction: C₂H₅* + H* → C₂H₆(g); face: (110); cover of the other sites: none; site: two bonded surface atoms)", "what_changes": "the crystal", "here": "InAs, at two bonded surface atoms (In–C₂H₅ and As–H)"}, {"series": "recombinative desorption, as the site changes (reaction: C₂H₅* + H* → C₂H₆(g); crystal: InAs; face: (110); cover of the other sites: none)", "what_changes": "the site", "here": "at two bonded surface atoms (In–C₂H₅ and As–H)"}], "method": {"slab": "The slab has 5 atomic layers, and was built at the bulk's r²SCAN+rVV10 lattice constants. Its lowest layer is held, as is the underside's ending of H. The top's reconstruction and cover were chosen, and weren't tested against others. For this record DFT relaxed all but the 24 held atoms of the slab's 80 (In₃₀As₃₀C₂H₁₈), in a periodic cell of 12.90 by 12.17 Å at 90° (1.57 nm²) that is 27.5 Å high.", "dft": "Plane-wave PAW DFT in our DFT code, with a cutoff of 510 eV (around which the plane waves fade out), a 2×2 mesh of k-points shifted from Γ by 0.5 and 0.5 of a step, Gaussian smearing of 0.02 eV and a dipole correction. Each gas is one molecule in a box, at the same cutoff. Structures were converged on r²SCAN+rVV10's own forces, to 0.03 eV/Å unless a doubt says otherwise, by our optimiser, in which a learned potential only chooses the next point. Each energy is then a single point with a search for lower electronic states, magnetic ones included. The values in HSE06-D3(BJ), rev-vdW-DF2, RPBE and ωB97M-V are such single points on r²SCAN+rVV10's structures, and not those methods' own minima or saddles. RPBE has no dispersion term, so can put a state that dispersion binds, as it does a large adsorbed molecule, far too high.", "search": "Paths were searched with the potential PET-MAD (PET-MAD-S 1.6, learned from r²SCAN without spin), with D3(BJ) added. From 1 choice of reacting atoms it relaxed 110 poses with the bonds half made, tried to climb from 16 of them to saddles, and drove the bonds from 10 other starts, and found 7 paths, repeats included. 3 of the lowest paths were then tried in DFT. The record gives one that runs downhill from the gas if there is one, and otherwise the lowest, preferring those without side reactions. Each saddle has a negative curvature in DFT, and was followed down on both sides. A lower path, or another reaction altogether, may exist.", "zero_point_terms": "They are harmonic, from the vibrations of 14 atoms at and around the reacting bonds, with all the others held. Each is for r²SCAN+rVV10's own states, and needn't suit a method whose value is between others.", "warnings": "The optimiser's points go through the program's interface for dynamics, which can warn of a trajectory's energy whenever the search jumps to an unrelated structure. A real change of electronic state at a given structure shows against its single point, and is then listed as a doubt."}, "known_errors": ["This sort of step missed our check against measurements. Against 6 measured barriers to the desorption of H₂ from Si, Ge and diamond, and of HCl and HBr from Ge, with zero-point terms added and the lowest of our mechanisms for each, r²SCAN+rVV10 was off by 0.33 eV on average (15% of their mean size), and too high in 4. On the same structures the error was 0.34 eV (15%) in HSE06-D3(BJ), 0.43 eV (19%) in rev-vdW-DF2, 0.49 eV (21%) in RPBE. Of 8 differences over 0.3 eV between those cases, r²SCAN+rVV10 had the right sign in 8, and was off by 0.63 eV (39%) on average. Most of the references rest on desorption peaks with an assumed prefactor, and are uncertain by about 15%. The largest misses, on diamond, are each for one mechanism. ", "In 94 random steps of this kind, a second search with two to four times the tries found a path more than 0.1 eV lower, or one with no barrier, in 6, where barriers averaged 1.0 eV. Six slower ones hadn't ended, and neither search can find a mechanism that wasn't among its routes.", "On our structures, mostly of non-metals, VASP's single points repeated 133 of r²SCAN+rVV10's barriers to 0.008 eV on average (1% of their mean size), and 159 reaction energies to 0.012 eV (1%). A finer k-mesh moved such values by under 0.01 eV on average (under 1%), and by 0.17 eV at most.", "Energies are electronic ones, extrapolated to no smearing, with no zero-point, thermal or entropy terms and no spin–orbit coupling. They hold for this slab and coverage, and the slab's size wasn't varied for this case."], "reacting_bonds": {"site_and_mechanism": "the two groups join and leave", "bonds_to_form": ["C74–H73"], "bonds_to_break": ["In8–C74", "As4–H73"]}, "outcome": "One saddle was found on the path.", "values": [{"quantity": "barrier", "definition": "The energy of the saddle less that of the surface before the step. The path itself starts 0.33 eV above the latter, and no barrier between those two was calculated.", "eV": {"r²SCAN+rVV10": 1.42, "HSE06-D3(BJ)": 1.51, "rev-vdW-DF2": 1.35, "RPBE": 1.42, "ωB97M-V": 1.71}, "agreement": "The slab's 4 methods with dispersion span 0.36 eV, or 25% of r²SCAN+rVV10's value.", "zero_point_term_to_add_eV": {"r²SCAN+rVV10": -0.07}}, {"quantity": "reverse barrier", "definition": "The energy of the saddle less that of the path's end.", "eV": {"r²SCAN+rVV10": 2.16, "HSE06-D3(BJ)": 2.25, "rev-vdW-DF2": 2.12, "RPBE": 2.23, "ωB97M-V": 2.41}, "agreement": "The slab's 4 methods with dispersion span 0.29 eV, or 13% of r²SCAN+rVV10's value.", "zero_point_term_to_add_eV": {"r²SCAN+rVV10": -0.17}}, {"quantity": "reaction energy", "definition": "The energy of the products apart less that of the surface before the step. It's negative where the step releases energy. The surface after is the lowest of 2 relaxed forms.", "eV": {"r²SCAN+rVV10": -0.44, "HSE06-D3(BJ)": -0.38, "rev-vdW-DF2": -0.53, "RPBE": -0.96, "ωB97M-V": -0.37}, "agreement": "The slab's 4 methods with dispersion agree on the sign, and span 0.16 eV, or 36% of r²SCAN+rVV10's value. RPBE, without dispersion, has the same sign as r²SCAN+rVV10.", "zero_point_term_to_add_eV": {"r²SCAN+rVV10": 0.08}}, {"quantity": "reaction energy before anything leaves", "definition": "The energy of the path's end less that of the surface before the step.", "eV": {"r²SCAN+rVV10": -0.73, "HSE06-D3(BJ)": -0.74, "rev-vdW-DF2": -0.76, "RPBE": -0.8, "ωB97M-V": -0.7}, "agreement": "The slab's 4 methods with dispersion agree on the sign, and span 0.06 eV, or 8% of r²SCAN+rVV10's value. RPBE, without dispersion, has the same sign as r²SCAN+rVV10.", "zero_point_term_to_add_eV": {"r²SCAN+rVV10": 0.1}}, {"quantity": "desorption energy of what leaves", "definition": "The energy of the products apart less that of the path's end. It includes the surface's relaxation afterwards, and no barrier to it was searched for.", "eV": {"r²SCAN+rVV10": 0.29, "HSE06-D3(BJ)": 0.36, "rev-vdW-DF2": 0.23, "RPBE": -0.16, "ωB97M-V": 0.33}, "agreement": "The slab's 4 methods with dispersion agree on the sign, and span 0.13 eV, or 45% of r²SCAN+rVV10's value. RPBE, without dispersion, has the opposite sign to r²SCAN+rVV10.", "zero_point_term_to_add_eV": {"r²SCAN+rVV10": -0.02}}], "rate_constants": {"about": "log₁₀ of rates in s⁻¹ over one saddle at one site, by harmonic transition-state theory. Each takes its method's energies, and r²SCAN+rVV10's quantum vibrations of the atoms that the zero-point terms cover, with those under 50 cm⁻¹ raised to that. The spread is that of the methods with dispersion. It isn't the whole error, since tunnelling, other paths, anharmonic motion and the other atoms' entropy are left out. None is given where a barrier is too low for the theory, or from a molecule that the method binds by under 3kT. They haven't been checked against measurements, and aren't rates of growth or etching.", "tables": [{"of": "From the surface before the step over the saddle.", "rates": [{"celsius": 400, "log10_per_second": {"r²SCAN+rVV10": 2.5, "HSE06-D3(BJ)": 1.8, "rev-vdW-DF2": 3.0, "RPBE": 2.5, "ωB97M-V": 0.3}, "spread_in_decades": 2.7}, {"celsius": 550, "log10_per_second": {"r²SCAN+rVV10": 4.4, "HSE06-D3(BJ)": 3.8, "rev-vdW-DF2": 4.8, "RPBE": 4.4, "ωB97M-V": 2.6}, "spread_in_decades": 2.2}, {"celsius": 700, "log10_per_second": {"r²SCAN+rVV10": 5.7, "HSE06-D3(BJ)": 5.2, "rev-vdW-DF2": 6.0, "RPBE": 5.7, "ωB97M-V": 4.2}, "spread_in_decades": 1.8}]}, {"of": "Backwards from the path's end over the saddle. The molecule can desorb instead, so this doesn't rank gases by how readily they react.", "rates": [{"celsius": 400, "log10_per_second": {"r²SCAN+rVV10": -3.0, "HSE06-D3(BJ)": -3.7, "rev-vdW-DF2": -2.7, "RPBE": null, "ωB97M-V": -4.9}, "spread_in_decades": 2.2}, {"celsius": 550, "log10_per_second": {"r²SCAN+rVV10": -0.3, "HSE06-D3(BJ)": -0.9, "rev-vdW-DF2": null, "RPBE": null, "ωB97M-V": -1.8}}, {"celsius": 700, "log10_per_second": {"r²SCAN+rVV10": 1.6, "HSE06-D3(BJ)": 1.1, "rev-vdW-DF2": null, "RPBE": null, "ωB97M-V": 0.3}}]}]}, "states": {"about": "All of these are r²SCAN+rVV10's, unless a key names another method. An atom's number is its place in the cell, and a bonded neighbour is any atom within about 1.3 times the sum of the covalent radii, which at a saddle can be a mere contact. Energies count from the surface before the step, with any arriving gas far away. An imaginary wavenumber is from DFT's curvature along a direction that the optimiser's model gave, so its size is a lower limit. A slab's gap and edges are those of the whole thin slab at its k-points, surface states and underside included, so they aren't the material's own. Those points omit Γ, so they can overstate even the slab's gap, and serve only to compare states. Where a molecule has no bound empty level, its LUMO is a state of its box. The dipole is the whole cell's, and is positive where its positive end is on top.", "in_order": [{"state": "the surface before the step", "is": "a minimum", "energy_eV": 0.0, "lengths_Å": {"C74–H73": 4.4, "In8–C74": 2.19, "As4–H73": 1.51}, "bonded_neighbours_Å": {"As4": "H73 1.51, In7 2.63, In16 2.65, In8 2.78", "In8": "C74 2.19, As5 2.64, As20 2.66, As4 2.78", "H73": "As4 1.51", "C74": "H80 1.09, H79 1.09, C75 1.52, In8 2.19"}, "bader_charges_e": {"As4": -0.35, "In8": 0.94, "H73": -0.23, "C74": -0.3}, "gap_eV": {"r²SCAN+rVV10": 1.83, "HSE06-D3(BJ)": 2.18}, "band_edges_from_the_vacuum_eV": {"r²SCAN+rVV10": {"highest_filled": -5.25, "lowest_empty": -3.42}, "HSE06-D3(BJ)": {"highest_filled": -5.42, "lowest_empty": -3.24}}, "dipole_e_Å": 0.21}, {"state": "the path's start", "is": "a minimum", "energy_eV": 0.33, "lengths_Å": {"C74–H73": 4.12, "In8–C74": 2.18, "As4–H73": 1.53}}, {"state": "the saddle", "is": "a saddle", "energy_eV": 1.42, "lengths_Å": {"C74–H73": 1.64, "In8–C74": 2.36, "As4–H73": 1.81}, "angles_deg": {"In8–C74–H73": 54, "As4–H73–C74": 163}, "imaginary_wavenumber_per_cm": 1174, "bonded_neighbours_Å": {"As4": "H73 1.81, In7 2.60, In16 2.65, In8 3.02", "In8": "H73 1.93, C74 2.36, As5 2.58, As20 2.58, As4 3.02", "H73": "As4 1.81, In8 1.93", "C74": "H80 1.09, H79 1.10, C75 1.52, In8 2.36"}, "bader_charges_e": {"As4": -0.61, "In8": 0.9, "H73": 0.0, "C74": -0.32}, "gap_eV": {"r²SCAN+rVV10": 1.79, "HSE06-D3(BJ)": 2.14}, "dipole_e_Å": 0.21}, {"state": "the path's end", "is": "a minimum", "energy_eV": -0.73, "lengths_Å": {"C74–H73": 1.1, "In8–C74": 3.22, "As4–H73": 3.45}, "bonded_neighbours_Å": {"As4": "In7 2.61, In8 2.61, In16 2.65", "In8": "As20 2.61, As5 2.61, As4 2.61", "H73": "C74 1.10", "C74": "H80 1.09, H73 1.10, H79 1.10, C75 1.52"}, "bader_charges_e": {"As4": -0.69, "In8": 0.78, "H73": -0.03, "C74": 0.02}, "gap_eV": {"r²SCAN+rVV10": 1.8, "HSE06-D3(BJ)": 2.14}, "dipole_e_Å": 0.23}, {"state": "the surface after the step", "is": "a minimum", "bonded_neighbours_Å": {"As4": "In7 2.61, In8 2.61, In16 2.65", "In8": "As20 2.60, As5 2.61, As4 2.61"}, "bader_charges_e": {"As4": -0.68, "In8": 0.74}, "gap_eV": {"r²SCAN+rVV10": 1.79, "HSE06-D3(BJ)": 2.13}, "band_edges_from_the_vacuum_eV": {"r²SCAN+rVV10": {"highest_filled": -5.36, "lowest_empty": -3.57}, "HSE06-D3(BJ)": {"highest_filled": -5.51, "lowest_empty": -3.38}}, "dipole_e_Å": 0.12}, {"state": "the leaving gas", "is": "a molecule of C₂H₆", "lengths_Å": {"C74–H73": 1.09}, "bonded_neighbours_Å": {"H73": "C74 1.09", "C74": "H80 1.09, H79 1.09, H73 1.09, C75 1.52"}, "bader_charges_e": {"H73": -0.02, "C74": 0.06}, "homo_lumo_gap_eV": {"r²SCAN+rVV10": 8.37, "HSE06-D3(BJ)": 8.77}}]}, "structures": {"about": "Positions in Å of the reacting groups and the atoms that hold them, with the vacuum along +z. The slab is periodic in its plane, so two bonded atoms may be printed a cell apart. The minima and saddles are r²SCAN+rVV10's.", "the path's start": "As4 2.21 4.66 15.81; As5 6.46 4.22 16.33; In7 -0.23 5.61 15.54; In8 4.65 6.12 16.19; In16 2.14 2.88 13.84; As20 4.37 7.48 13.92; H73 2.42 5.62 14.65; C74 4.17 7.21 18.02; C75 3.95 6.27 19.20; H76 3.71 6.82 20.11; H77 3.13 5.57 19.01; H78 4.84 5.67 19.41; H79 4.99 7.90 18.19; H80 3.28 7.81 17.81", "the saddle": "As4 2.09 4.21 16.33; As5 6.47 4.20 16.30; In7 -0.05 5.49 15.58; In8 4.56 5.84 15.74; In16 2.21 3.03 13.96; As20 4.28 7.51 13.78; H73 2.96 5.72 16.81; C74 3.74 6.87 17.69; C75 4.11 6.10 18.95; H76 3.93 6.70 19.85; H77 3.54 5.18 19.04; H78 5.17 5.83 18.95; H79 4.39 7.74 17.53; H80 2.73 7.27 17.72", "the path's end": "As4 2.15 4.25 16.28; As5 6.45 4.26 16.28; In7 0.00 5.54 15.56; In8 4.30 5.57 15.59; In16 2.15 2.96 13.96; As20 4.30 7.51 13.85; H73 3.80 6.60 18.18; C74 4.43 7.50 18.16; C75 5.68 7.32 19.02; H76 6.30 8.21 18.98; H77 5.42 7.14 20.06; H78 6.28 6.47 18.67; H79 4.70 7.74 17.13; H80 3.81 8.33 18.51"}, "run_times": ["relaxations with the learned potential PET-MAD and D3(BJ) (80 atoms): 49 s on 8 vCPUs (AMD EPYC).", "search for the step's paths with the learned potential PET-MAD and D3(BJ) (80 atoms): 1,280 s on 16 vCPUs (Intel Xeon).", "r²SCAN+rVV10 relaxation in our DFT code, with the learned potential PET-MAD choosing the steps, 3 runs (72 to 80 atoms): 55 to 285 s each on 16 vCPUs (AMD EPYC, Intel Xeon).", "r²SCAN+rVV10 single point in our DFT code, with a search for lower electronic states, 7 runs (72 to 80 atoms): 153 to 548 s each on 16 vCPUs (AMD EPYC, AMD EPYC 9755, Intel Xeon, Intel Xeon 6975P-C).", "r²SCAN+rVV10 search for saddles and their ends in our DFT code, with the learned potential PET-MAD choosing the steps (80 atoms): 1,627 s on 16 vCPUs (Intel Xeon).", "r²SCAN+rVV10 relaxation of a molecule in our DFT code, with the learned potential PET-MAD choosing the steps (8 atoms): 25 s on 8 vCPUs (AMD EPYC).", "r²SCAN+rVV10 single point of a molecule in our DFT code, with a search for lower electronic states (8 atoms): 18 s on 8 vCPUs (AMD EPYC).", "rev-vdW-DF2 single point of a molecule in our DFT code, with a search for lower electronic states (8 atoms): 42 s on 8 vCPUs (Intel Xeon).", "RPBE single point of a molecule in our DFT code, with a search for lower electronic states (8 atoms): 11 s on 8 vCPUs (AMD EPYC).", "HSE06-D3(BJ) single point of a molecule in our DFT code, with a search for lower electronic states (8 atoms): 19 s on 8 vCPUs (AMD EPYC).", "ωB97M-V single point of a molecule in our DFT code, with a search for lower electronic states (8 atoms): 40 s on 8 vCPUs (AMD EPYC).", "rev-vdW-DF2 single point in our DFT code, with a search for lower electronic states (80 atoms): 166 s on 16 vCPUs (AMD EPYC 9755).", "RPBE single point in our DFT code, with a search for lower electronic states (80 atoms): 127 s on 16 vCPUs (Intel Xeon).", "HSE06-D3(BJ) single point in our DFT code, with a search for lower electronic states (80 atoms): 32 s on one H100.", "ωB97M-V single point in our DFT code, with a search for lower electronic states (80 atoms): 84 s on one H100.", "rev-vdW-DF2 single points on 3 structures in our DFT code, with a search for lower electronic states (80 atoms): 499 s on 16 vCPUs (Intel Xeon 6975P-C).", "RPBE single points on 3 structures in our DFT code, with a search for lower electronic states (80 atoms): 349 s on 16 vCPUs (Intel Xeon).", "HSE06-D3(BJ) single points on 3 structures in our DFT code, with a search for lower electronic states (80 atoms): 75 s on one H100.", "ωB97M-V single points on 3 structures in our DFT code, with a search for lower electronic states (80 atoms): 259 s on one H100.", "r²SCAN+rVV10 force constants by finite differences in our DFT code, 4 runs (72 to 80 atoms): 1,001 to 4,056 s each on 16 vCPUs (AMD EPYC, Intel Xeon, Intel Xeon 6975P-C, Intel Xeon Platinum 8488C).", "r²SCAN+rVV10 force constants by finite differences in our DFT code (8 atoms): 110 s on 8 vCPUs (AMD EPYC)."]}